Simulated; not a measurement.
{"formula": "PbS", "space_group": "Fm-3m", "property": "point defect", "of": {"defect": "Li on Pb's site"}, "method": {"name": "HSE06 supercell at one k-point, with the atoms relaxed from where r²SCAN+rVV10 left them after a search in PBEsol, and corrected for its size, with r²SCAN+rVV10's changes of energy in a larger supercell of 128 atoms", "program": "VASP 6.6.1, with our DFT code for the band gap and the permittivities, and pydefect 0.10.1 for the correction", "known_error": "Only two deep acceptors' levels were checked, which were 0.06 and 0.13 eV deeper than measured; those tests had no larger supercell and no relaxation in the hybrid."}, "notes": ["Charges from +1 to −1 were calculated, in a supercell of 54 atoms whose images lie 12.6 Å apart. There, at one mean-value k-point, away from Γ, VASP relaxed eight defect structures with PBEsol, and then, with r²SCAN+rVV10, the best at each charge that the defect held. A relaxation stops, often at its first step in the second functional, once it is predicted to gain under 4 meV more in the first or 8 meV in the second, and that gain is counted. One that runs out of steps may have up to 50 meV left. The size correction (after Kumagai and Oba) uses a static permittivity of over 200.", "A shallow level's depth isn't the hybrid's own, since the model takes its mass and permittivity from the study in r²SCAN.", "The remaining notes are on the crystal's structure and ground state.", "The ground state's two gaps alone don't show whether spin–orbit coupling has inverted the bands.", "Without spin–orbit coupling, the gap in r²SCAN+rVV10 of a compound of Pb, Bi or Po can be far wider than the real one, as it is in PbTe and Bi₂Te₃.", "With spin–orbit coupling a gap in r²SCAN+rVV10 is usually too narrow, unless the bands are inverted, so it needn't be nearer the real one than the gap without."], "caution": "Some of these results are doubtful; see the notes after them.", "values": {"host_band_gap_eV": 0.81, "stable_charges": [0, -1], "transition_levels": [{"charges": "0/-1", "above_valence_band_eV": 0.0, "below_conduction_band_eV": 0.81, "kind": "shallow acceptor"}]}, "structure": {"cell": {"a": 5.941}, "sites": [["Pb", "4a", 0, 0, 0], ["S", "4b", 0.5, 0.5, 0.5]], "relaxed_in": "r²SCAN+rVV10", "starting_structure": "a measured one from the Crystallography Open Database"}, "ground_state": {"method": "r²SCAN+rVV10", "program": "our DFT code", "energy_above_hull_meV_per_atom": 0, "magnetic_order": "none"}, "notes_on_the_results": {"notes": ["VASP then relaxed the perfect cell and three of the defect's structures in HSE06, on the same lattice but without dispersion forces. The perfect cell's atoms hardly moved. The valence-band top is the perfect cell's highest level, moved by r²SCAN's step from its k-point to the true top, and the gap of 0.8 eV is HSE06's by our DFT code. These values leave out spin–orbit coupling, which narrows the ground state's gap by 0.48 eV.", "With r²SCAN+rVV10, VASP also relaxed the states that are stable or nearly so in a larger supercell, of 128 atoms whose images lie 16.8 Å apart, and corrected them likewise. That changed their energies by +0.09 eV at −1. HSE06 wasn't run in that cell, and its energies at those charges are given the same changes.", "As the Fermi level rises through the gap, the defect's charge goes from 0 to −1. (0/−1) is shallow: no deeper state of its hole was found, and a hydrogen-like model with a calculated band mass of 0.16 free-electron masses binds it by under 0.01 eV. No positive state was found to be stable in the gap (though the crossing (+1/−1) lies only 0.31 eV inside the valence band).", "Counting from the valence-band top, the study from r²SCAN+rVV10's energies, in the same gap, has (0/−1) shallow, under 0.01 eV from the valence-band top by a hydrogen-like model.", "At a charge of −1, it has 6 S at 2.74 to 3.07 Å, where Pb had 6 S at 2.97 Å.", "At a charge of +1 it can rearrange, but the best such structure that was found misses being stable by 0.62 eV where it comes nearest: it has 6 S at 2.55 to 3.16 Å, where Pb had 6 S at 2.97 Å, and lies 0.5 Å off the site, and 2 S atoms have moved 1.1 Å towards the defect's site.", "In HSE06 some of the charge is in a band at a charge of 0, so that state is left out.", "The defect's own relaxation in HSE06 gained 0.04 eV at +1 and 0.01 eV at −1.", "These further numbers aren't settled. A state at a charge of 0 isn't counted, since some of the charge is in a band. If it is counted, then by HSE06's own states, at +1, 0 and −1, (0/−1) lies 0.13 eV inside the valence band. The energy of so spread a hole depends on the cell. At its one k-point, the perfect crystal's highest filled level lies 0.35 eV below the valence-band top, and the hole gains up to 0.09 eV by exchange with itself.", "Places off the site weren't searched at a charge of −1, and so small an ion may lie lower at one. Only the nearest neighbours are listed, so longer bonds may be left out."]}, "run_times": {"this_property": ["Our DFT code, r²SCAN single point, 2 runs (2 atoms): 3 s (6×6×6 k-mesh) and 3 s (9×9×9 k-mesh) on 4 vCPUs.", "Our DFT code, r²SCAN single point with band energies, 3 runs (2 atoms): from 2 s (432 k-points, bands at 12 k-points) to 4 s (7×7×7 k-mesh, bands at 4 k-points) on 4 vCPUs (AMD EPYC), summing to 10 s.", "Our DFT code, HSE06 single point with band energies (2 atoms, 7×7×7 k-mesh, bands at 1 k-point): 10 s on 16 vCPUs (AMD EPYC).", "Our DFT code, r²SCAN DFPT Γ-point phonons, permittivity and Born charges with their ground state (2 atoms, 9×9×9 k-mesh, 9×9×9 k-mesh for the density and further k-points of its own for the field's response): 24 s on 4 vCPUs (AMD EPYC).", "Our DFT code, r²SCAN DFPT Γ-point phonons with their ground state (2 atoms, 14×14×14 k-mesh): 8 s on 16 vCPUs (AMD EPYC).", "pydefect, finite-size charge corrections, 10 runs: 1 to 2 s each on 4 vCPUs (AMD EPYC), summing to 18 s.", "Its runs, timed or not, include those on the perfect crystal, and the semilocal search for the defect's structures."]}}